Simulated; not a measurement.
{"formula": "Rh5Ge2As", "space_group": "Pbam", "property": "Bader charges", "method": {"name": "r²SCAN, with Bader's analysis of the density", "program": "our DFT code", "known_error": "In our tests on over 100 crystals, our DFT code's and VASP's mean charges of an element differed by 0.01 e in the median, and by about 0.3 e at most, in perchlorates, where our DFT code's match a calculation with all the electrons."}, "notes": ["Sites are numbered by element in the order of the structure's list, and are given only where an element's atoms differ by 0.05 e or more.", "A Bader charge is not an oxidation state: in a salt it's usually smaller, and in an alloy it also counts how the atoms share the space.", "Our own script averages the atoms' charges, and gives any maximum of the density on a bond between two like atoms of a non-metal or metalloid to those atoms.", "Electrons between the atoms, as in an electride, count as an atom's unless the density has a maximum there."], "structure": {"cell": {"a": 5.617, "b": 10.716, "c": 3.833}, "sites": [["Rh", "2a", 0, 0, 0], ["Rh", "4g", 0.1616, 0.2907, 0], ["Rh", "4h", 0.1592, 0.6086, 0.5], ["Ge", "4h", 0.0717, 0.8381, 0.5], ["As", "2c", 0, 0.5, 0]], "relaxed_in": "r²SCAN", "starting_structure": "a calculated one from the Alexandria database"}, "values": {"mean_charges_e": {"Rh": -0.24, "Ge": 0.49, "As": 0.21}, "charges_of_unlike_sites_e": {"Rh1": -0.18, "Rh2": -0.24, "Rh3": -0.27}, "mean_basin_volumes_Å3": {"Rh": 15.4, "Ge": 12.5, "As": 13.2}}, "ground_state": {"method": "r²SCAN", "program": "our DFT code", "energy_above_hull_meV_per_atom": 57, "magnetic_order": "none"}, "run_times": {"this_property": ["Our DFT code, r²SCAN single point with Bader charges (16 atoms, 420 k-points): 16 s on 16 vCPUs (AMD EPYC)."]}}